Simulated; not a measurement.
{"reaction": "[Ta(C₂H₃O₂)(OH)₄(H₂O)] + C₂H₄O₂ ⇌ [Ta(C₂H₃O₂)₂(OH)₃] + 2 H₂O", "what": "Exchange of hydroxide, oxide or water for C₂H₄O₂, to give Ta(V) with 2 × acetate, at a net charge of 0", "ligand": {"name": "acetate", "as_a_neutral_molecule": "C₂H₄O₂", "SMILES_without_its_movable_protons,_and_with_its_donors_numbered": "[O-:1]C(C)=[O:2]"}, "about": "An equilibrium in water at 25 °C and infinite dilution, of the sort that decides what wet etches, cleans and polishes dissolve and keep in solution. A complex here has one central atom, and is given in its lowest form found, with whatever number of bound waters that has. Ions and ligands are crossed to fill series, so many of these species would really precipitate, polymerise or react further, or form too slowly to be seen, and none of that is considered.", "series": ["Exchange of hydroxide, oxide or water for C₂H₄O₂, to give M(V) with 2 × acetate, at a net charge of 0", "Exchange of hydroxide, oxide or water for L, with a charge of 0, to give Ta(V) with 2 × L, at a net charge of 0", "Exchange of hydroxide, oxide or water for C₂H₄O₂, to give Ta(V) with n × acetate, at a net charge of 0", "Exchange of hydroxide, oxide or water for C₂H₄O₂, to give Ta(V) with 2 × acetate, at a net charge of q"], "method": {"solvent": "There are two models of the water, both inside a continuum. The fuller one gives each solute 12 explicit outer waters, beyond any that are bound to its centre. The other has no outer waters. The continuum has no hydrogen bonds, and hydrates small or highly charged ions too weakly, so without outer waters a reaction that neutralises charge is often too favourable by many powers of ten.", "structures": "The learned potential OrbMol-v2, with a cheap continuum and corrections from DFT, searched the number of bound waters, the donors, the protons' places, the shape and the conformation. The lowest forms were then relaxed in B3LYP-D4 by PySCF, in C-PCM water with SMD's radii, with def2-SVP on H to F, def2-TZVP on heavier atoms (less the main groups' f functions), and diffuse functions on N, chalcogens and halogens. They were ranked by their free energy in ωB97M-V, the main method, less 8 kJ/mol for each bound water, which is our estimate of its gain from outer waters. The lowest was given outer waters, as were any close second and any likely form with one or two more bound waters, which may last only among outer ones. The lowest of those was then taken, by that method and the potential's vibrations, or by DFT's own where those were in doubt. It's used in every method. The model with no outer waters uses the form from which that cluster was begun, which needn't be its own lowest. Except under its clusters, a species is described below as it is with no outer waters.", "outer_waters": "The learned potential searched about 250 arrangements of the outer waters on that form, and B3LYP-D4 relaxed the whole of the likeliest cluster in which the solute keeps its protons and ligands. Its vibrations are from one-sided differences of DFT's forces, less the potential's estimate of their anharmonic error. A solute X has the chemical potential of X(H₂O)₁₂, less that of (H₂O)₁₂ at a twelfth of the liquid's concentration. One minimum so stands for the liquid's many arrangements. Bound waters may come off as it relaxes, which leaves more than 12 outer ones, and those further ones are subtracted at water's own chemical potential. The solute's conformation isn't searched again among the waters, so it may keep an inner hydrogen bond that they would really open. A free ligand, or an ion with only water's ligands, usually has the mean of two or three independent searches. Any CCSD(T) value with outer waters is ωB97M-V's, plus what CCSD(T) changes in the reaction without them, in which each proton is for this counted as H₃O⁺ less H₂O. There is none if a species has another form among the waters.", "free_energies": "All methods share the terms for nuclear motion: a rigid rotor with B3LYP-D4's unscaled harmonic vibrations, from differences of its forces, with Grimme's free-rotor entropy for modes under about 100 cm⁻¹. Small imaginary wavenumbers, which waters' nearly free turns often give, count as real. The terms include the spin's multiplicity and the symmetry number, which for a complex and its clusters is that of its donors on the nearest ideal polyhedron, halved if it's chiral and its ligand isn't. A linear complex has the whole molecule's, if that is larger. Other forms, conformers and orbital degeneracy aren't counted. Solutes are at 1 mol/L, and water is the pure liquid.", "stand_ins": "So it searched again, with a closed-shell element standing in for the centre, for the outer waters of [Ta(C₂H₃O₂)(OH)₄(H₂O)], and for the outer waters of [Ta(C₂H₃O₂)₂(OH)₃]. DFT relaxed both results with the real element, and the second was taken if it was clearly lower or a new form.", "energies": "Final energies are single points by PySCF, in the def2-TZVPD basis with density fitting, in SMD's continuum of water at 25 °C, with SMD18's radii for Br and I and at least 2 Å for each metal. Elements past Kr have def2's scalar-relativistic core potentials, and there is no other relativity, no spin–orbit coupling and no counterpoise correction. The second continuum is C-PCM, with 1.2 times the van der Waals radii (1.32 Å for H, and at least 2.4 Å for metals) and no surface tensions. The values in a vacuum are on the same structures. There most ions with two or more negative charges don't bind their last electrons, which only the basis holds in. CCSD(T) is a composite estimate of its basis limit in a vacuum, with ωB97M-V's solvation energy added: Hartree–Fock in quadruple zeta, MP2's correlation extrapolated from triple and quadruple zeta (both by PySCF), and Psi4's DLPNO-CCSD(T) less its local MP2 in triple zeta, with its normal cut-offs, but for a tight one on pairs and looser ones on triples. The bases are jun-cc-pV(n+d)Z for H, B to F and Al to Cl, cc-pwCVnZ for the d block, and aug-cc-pwCVnZ less its highest diffuse shell for the heavier p block, with core potentials from Cu on. The d block's outer cores and the heavier p block's d shells are correlated, and other cores are frozen. On 14 small reactions of ours, the local approximation was 0.014 eV (0.6% of their mean size) from canonical CCSD(T) on average, and at most 0.04 eV (3%), and bound every complex a little too weakly. The local approximation can err more for a metal's oxo ions than for other species. On seven such reactions it was within 0.04 eV of canonical CCSD(T) for four, and off by 1.0, 2.2 and 2.3 powers of ten for the rest, the last being for HMnO₄'s pKa with no outer waters, which it puts at −2.0 against the canonical −4.3 (about 50% off).", "water": "With outer waters, a water molecule's chemical potential is the step from (H₂O)₁₂ to (H₂O)₁₃, by the means of about 16 searches of each. Without them, it's that of one molecule in the continuum, at 55.34 mol/L.", "properties": "Charges, spins and Wiberg's bond orders are of ωB97M-V's orbitals in SMD, in intrinsic atomic orbitals that are built on the free atoms' Hartree–Fock orbitals. The frontier levels are that calculation's too, where the lowest empty one is often a diffuse state, and the dipole is about the centre of mass.", "tests": "Of 464 species that were searched again with twice the starts, 13 came out over 14 kJ/mol lower with outer waters, which is 2.5 powers of ten in a constant, and 13 as much higher. The largest fall was 25 kJ/mol. Of 925 searches of outer waters on ions that had several, 1 ended over 25 kJ/mol above their middle one, or the lower of two. Such a stray is left out, but wouldn't be noticed in a complex with a ligand, which nearly always has only one. In 189 reactions with no outer waters, ωB97M-V/def2-QZVPPD was 2.9 kJ/mol from the main method on average (4.2% of their free energies' mean size). In 189 reactions with no outer waters, ωB97M-V by Psi4 was 0.9 kJ/mol from the main method on average (1.3% of their free energies' mean size).", "runs": "The runs below include those on rival forms, whose warnings needn't apply to the forms that are used."}, "results": [{"model": "with 12 outer waters", "equation": "[Ta(C₂H₃O₂)(OH)₄(H₂O)] + C₂H₄O₂ ⇌ [Ta(C₂H₃O₂)₂(OH)₃] + 2 H₂O", "known_error": "We found too few measured constants of this sort to check it. As a rough guide, this is the check of our binding constants. Against 553 binding constants that were measured, or follow from measured constants, ωB97M-V's values with 12 outer waters were 2.5 powers of ten off on average (50% of their mean size), with a mean error of +1.8.", "scatter": "Independent searches of one solute's outer waters scatter by about 6 kJ/mol, which here is a standard deviation of about 1.5 in the value.", "log₁₀ K of exchange": {"ωB97M-V": -0.4, "PBE0-D3(BJ)": -2.5, "r²SCAN-D4": -1.9, "CCSD(T)": 0.8}, "agreement": "The 4 methods differ in sign, and span 3.3. They share the structures and the model of the water, whose errors aren't in that spread."}, {"model": "with no outer waters", "equation": "[Ta(C₂H₃O₂)(OH)₄(H₂O)] + C₂H₄O₂ ⇌ [Ta(C₂H₃O₂)₂(OH)₃] + 2 H₂O", "known_error": "We found too few measured constants of this sort to check it. As a rough guide, this is the check of our binding constants. Against 553 binding constants that were measured, or follow from measured constants, ωB97M-V's values with no outer waters were 9.3 powers of ten off on average (185% of their mean size), with a mean error of +9.3.", "log₁₀ K of exchange": {"ωB97M-V": 1.0, "PBE0-D3(BJ)": -0.3, "r²SCAN-D4": 0.3, "LC-ωPBE-D3(BJ)": 0.7, "CCSD(T)": 2.1}, "agreement": "The 5 methods differ in sign, and span 2.4, or 240% of ωB97M-V's value. They share the structures and the model of the water, whose errors aren't in that spread.", "in_another_continuum": {"ωB97M-V in C-PCM": 1.2}}], "free_energy's_parts_kJ_per_mol": {"ωB97M-V energy in a vacuum": 8.0, "ωB97M-V SMD solvation": -7.1, "B3LYP-D4 nuclear motion, with spin and symmetry": -6.4, "total with no outer waters": -5.5, "ωB97M-V change to the model with outer waters": 7.7, "total with 12 outer waters": 2.2}, "species": [{"species": "[Ta(C₂H₃O₂)(OH)₄(H₂O)]", "spin": "singlet", "coordination_number": 6, "shape": "octahedral", "opposite_each_other": ["H₂O and OH", "OH and OH", "OH and carboxyl O of C₂H₃O₂"], "bonds_to_the_centre": [{"donor": "carboxyl O of C₂H₃O₂", "B3LYP-D4_lengths_Å": [2.101], "ωB97M-V_bond_orders": [0.5]}, {"donor": "OH", "B3LYP-D4_lengths_Å": [1.921, 1.926, 1.945, 1.949], "ωB97M-V_bond_orders": [0.94, 0.94, 0.88, 0.87]}, {"donor": "H₂O", "B3LYP-D4_lengths_Å": [2.272], "ωB97M-V_bond_orders": [0.31]}], "ωB97M-V_charges_e": {"Ta": 1.99, "C₂H₃O₂": -0.54, "OH, on average": -0.39, "H₂O": 0.09}, "most_positive_proton": {"on": "O", "ωB97M-V_charge_e": 0.43, "B3LYP-D4_bond_length_Å": 0.971}, "ωB97M-V_levels_eV": {"highest filled": -10.646, "lowest empty": 0.731}, "ωB97M-V_dipole_D": 4.91, "ωB97M-V_SMD_solvation_energy_kJ_per_mol": -103.3, "CCSD_T1_diagnostic": 0.0178, "B3LYP-D4_zero_point_energy_kJ_per_mol": 331.9, "symmetry_number": 1, "searched": {"relaxations by the learned potential": 528, "constitutions ranked by DFT": 65, "forms that DFT began to relax": 11}, "other_forms": [{"form": "[Ta(C₂H₃O₂)(OH)₄]", "spin": "singlet", "shape": "octahedral", "donors": {"carboxyl O of C₂H₃O₂": 2, "OH": 4}, "free_energy_above_it_with_no_outer_waters_kJ_per_mol": {"ωB97M-V": 6.8, "PBE0-D3(BJ)": 9.2, "r²SCAN-D4": 10.9, "LC-ωPBE-D3(BJ)": 6.6}}, {"form": "[TaO(C₂H₃O₂)(OH)₂(H₂O)]", "spin": "singlet", "shape": "octahedral", "donors": {"carboxyl O of C₂H₃O₂": 2, "OH": 2, "H₂O": 1, "O": 1}, "free_energy_above_it_with_no_outer_waters_kJ_per_mol": {"ωB97M-V": 14.1, "PBE0-D3(BJ)": 18.3, "r²SCAN-D4": 23.3, "LC-ωPBE-D3(BJ)": 16.5}}], "its_clusters_with_outer_waters": [{"hydrogen_bonds_given_to_the_outer_waters": 5, "hydrogen_bonds_taken_from_them": 4, "ωB97M-V_charge_on_them_e": 0.2, "B3LYP-D4_bonds_to_the_centre_Å": {"carboxyl O of C₂H₃O₂": [2.161], "OH": [1.883, 1.905, 1.928, 1.983], "H₂O": [2.293]}, "ωB97M-V_chemical_potential_less_that_with_no_outer_waters_kJ_per_mol": -3.6}]}, {"species": "C₂H₄O₂", "spin": "singlet", "the_ligands'_movable_protons_are_on": {"carboxyl O": 1}, "most_positive_proton": {"on": "O", "ωB97M-V_charge_e": 0.427, "B3LYP-D4_bond_length_Å": 0.976}, "ωB97M-V_most_negative_donor's_charge_e": -0.61, "ωB97M-V_levels_eV": {"highest filled": -10.77, "lowest empty": 0.988}, "ωB97M-V_dipole_D": 2.73, "ωB97M-V_SMD_solvation_energy_kJ_per_mol": -27.4, "CCSD_T1_diagnostic": 0.0145, "B3LYP-D4_zero_point_energy_kJ_per_mol": 159.4, "symmetry_number": 1, "searched": {"relaxations by the learned potential": 132, "constitutions ranked by DFT": 1, "forms that DFT began to relax": 3}, "its_clusters_with_outer_waters": [{"hydrogen_bonds_given_to_the_outer_waters": 1, "hydrogen_bonds_taken_from_them": 2, "ωB97M-V_charge_on_them_e": 0.03, "ωB97M-V_chemical_potential_less_that_with_no_outer_waters_kJ_per_mol": 9.3}, {"hydrogen_bonds_given_to_the_outer_waters": 1, "hydrogen_bonds_taken_from_them": 3, "ωB97M-V_charge_on_them_e": -0.03, "ωB97M-V_chemical_potential_less_that_with_no_outer_waters_kJ_per_mol": 13.1}, {"hydrogen_bonds_given_to_the_outer_waters": 1, "hydrogen_bonds_taken_from_them": 2, "ωB97M-V_charge_on_them_e": 0.03, "ωB97M-V_chemical_potential_less_that_with_no_outer_waters_kJ_per_mol": 9.5}]}, {"species": "[Ta(C₂H₃O₂)₂(OH)₃]", "spin": "singlet", "coordination_number": 7, "shape": "distorted pentagonal bipyramidal", "opposite_each_other": ["OH and OH", "carboxyl O of C₂H₃O₂ and carboxyl O of C₂H₃O₂"], "bonds_to_the_centre": [{"donor": "carboxyl O of C₂H₃O₂", "B3LYP-D4_lengths_Å": [2.183, 2.184, 2.217, 2.247], "ωB97M-V_bond_orders": [0.43, 0.42, 0.38, 0.36]}, {"donor": "OH", "B3LYP-D4_lengths_Å": [1.922, 1.928, 1.928], "ωB97M-V_bond_orders": [0.94, 0.92, 0.92]}], "ωB97M-V_charges_e": {"Ta": 2.0, "C₂H₃O₂, on average": -0.44, "OH, on average": -0.37}, "most_positive_proton": {"on": "O", "ωB97M-V_charge_e": 0.419, "B3LYP-D4_bond_length_Å": 0.968}, "ωB97M-V_levels_eV": {"highest filled": -11.256, "lowest empty": 0.699}, "ωB97M-V_dipole_D": 5.01, "ωB97M-V_SMD_solvation_energy_kJ_per_mol": -76.2, "CCSD_T1_diagnostic": 0.0186, "B3LYP-D4_zero_point_energy_kJ_per_mol": 369.9, "symmetry_number": 2, "searched": {"relaxations by the learned potential": 220, "constitutions ranked by DFT": 32, "forms that DFT began to relax": 9}, "other_forms": [{"form": "[Ta(C₂H₃O₂)(C₂H₄O₂)(OH)₄]", "spin": "singlet", "shape": "octahedral", "donors": {"carboxyl O of C₂H₄O₂": 1, "carboxyl O of C₂H₃O₂": 1, "OH": 4}, "the_ligands'_movable_protons_are_on": {"carboxyl O": 1}, "free_energy_above_it_with_no_outer_waters_kJ_per_mol": {"ωB97M-V": 18.4, "PBE0-D3(BJ)": 8.6, "r²SCAN-D4": 11.8, "LC-ωPBE-D3(BJ)": 16.6}}], "B3LYP-D4_harmonic_wavenumbers_cm⁻¹": "19 38 74 78 105 134 136 159 189 203 212 235 244 260 261 272 292 300 394 411 484 488 492 509 599 606 613 618 666 686 714 741 982 989 1010 1012 1050 1052 1344 1344 1387 1391 1414 1415 1489 1495 1544 1550 3048 3049 3133 3133 3179 3180 3787 3815 3818", "B3LYP-D4_atoms_Å": "Ta 0.000 0.000 0.000; O 1.073 1.173 -1.496; C 0.683 0.446 -2.477; C 1.114 0.712 -3.873; O -0.077 -0.521 -2.154; H 2.175 0.422 -3.964; H 1.044 1.788 -4.085; H 0.515 0.131 -4.585; O -0.796 -0.722 1.901; C -1.436 -1.705 1.381; C -2.217 -2.656 2.215; O -1.335 -1.804 0.119; H -2.826 -3.319 1.588; H -2.847 -2.096 2.921; H -1.507 -3.256 2.808; O 1.394 -1.332 0.026; O 0.776 1.293 1.191; O -1.657 0.900 -0.405; H 1.422 -2.184 -0.435; H 1.339 2.009 0.858; H -2.379 0.601 -0.976", "forms_compared_with_outer_waters": {"about": "Each is from its own search, and as DFT left it. Their free energies are by ωB97M-V and the learned potential's vibrations, and are unsure by about 10 kJ/mol. ", "forms": [{"form": "[Ta(C₂H₃O₂)₂(OH)₃]", "spin": "singlet", "shape": "pentagonal bipyramidal", "donors": {"carboxyl O of C₂H₃O₂": 4, "OH": 3}, "free_energy_kJ_per_mol": 0}, {"form": "[Ta(C₂H₃O₂)(C₂H₄O₂)(OH)₄]", "spin": "singlet", "shape": "octahedral", "donors": {"carboxyl O of C₂H₄O₂": 1, "carboxyl O of C₂H₃O₂": 1, "OH": 4}, "the_ligands'_movable_protons_are_on": {"carboxyl O": 1}, "free_energy_kJ_per_mol": 3}]}, "its_clusters_with_outer_waters": [{"hydrogen_bonds_given_to_the_outer_waters": 3, "hydrogen_bonds_taken_from_them": 6, "ωB97M-V_charge_on_them_e": -0.02, "B3LYP-D4_bonds_to_the_centre_Å": {"carboxyl O of C₂H₃O₂": [2.187, 2.2, 2.265, 2.271], "OH": [1.881, 1.919, 1.94]}, "ωB97M-V_chemical_potential_less_that_with_no_outer_waters_kJ_per_mol": -3.3}], "the_first_cluster's_B3LYP-D4_atoms_Å": "Ta 0.000 0.000 0.000; O 0.937 1.136 -1.634; C 0.644 0.292 -2.551; C 1.094 0.474 -3.954; O -0.025 -0.709 -2.151; H 2.166 0.219 -3.994; H 0.989 1.528 -4.246; H 0.541 -0.185 -4.632; O -0.735 -0.765 1.913; C -1.252 -1.832 1.429; C -1.912 -2.850 2.287; O -1.126 -1.965 0.171; H -2.624 -3.445 1.703; H -2.402 -2.370 3.145; H -1.125 -3.521 2.672; O 1.548 -1.166 0.085; O 0.643 1.403 1.076; O -1.705 0.720 -0.509; H 1.724 -2.054 -0.325; H 0.836 2.354 0.799; H -2.384 0.350 -1.145; O -1.904 -4.442 -3.478; H -1.832 -5.375 -3.226; H -0.985 -4.082 -3.405; O 2.969 -1.213 2.498; H 2.462 -1.173 1.657; H 3.842 -0.864 2.267; O 2.222 -3.483 -1.095; H 3.051 -3.147 -1.538; H 2.487 -4.230 -0.539; O 3.982 0.001 -0.868; H 3.837 0.935 -1.117; H 3.123 -0.293 -0.498; O -3.505 -0.304 -2.177; H -3.246 -0.147 -3.097; H -3.407 -1.285 -2.041; O 2.778 -2.562 -4.766; H 2.600 -1.758 -5.276; H 1.924 -2.773 -4.317; O -3.146 -2.914 -1.536; H -2.730 -3.482 -2.229; H -2.424 -2.720 -0.904; O 1.049 3.859 0.234; H 0.239 3.847 -0.331; H 1.800 3.715 -0.377; O 3.115 2.753 -1.451; H 3.419 3.182 -2.265; H 2.321 2.233 -1.708; O 4.247 -2.304 -2.418; H 3.789 -2.263 -3.289; H 4.184 -1.404 -2.024; O -1.368 3.495 -1.077; H -1.512 2.536 -0.915; H -1.354 3.584 -2.042; O 0.529 -3.208 -3.246; H 0.223 -2.319 -2.964; H 1.070 -3.503 -2.477"}], "run_times": ["a search by a learned potential (OrbMol-v2, with a cheap continuum), with single points by B3LYP-D4 in C-PCM water in PySCF, 3 runs (3 to 22 atoms): 18 to 357 s each on 8 vCPUs (AMD EPYC).", "relaxation of the likeliest forms by B3LYP-D4 in C-PCM water, in PySCF, 4 runs (16 to 27 atoms): 64 to 740 s each on 8 vCPUs (AMD EPYC, Intel Xeon).", "a search by a learned potential (OrbMol-v2, with a cheap continuum), with single points and forces by B3LYP-D4 in C-PCM water in PySCF, 2 runs (22 atoms): 566 to 861 s each on 8 vCPUs (AMD EPYC, Intel Xeon).", "relaxation of the likeliest forms by B3LYP-D4 in C-PCM water, in PySCF, 2 runs (3 to 8 atoms): 17 to 38 s each on 4 vCPUs (AMD EPYC).", "vibrations by B3LYP-D4 in C-PCM water, in PySCF, 2 runs (3 to 8 atoms): 5 to 56 s each on 4 vCPUs (AMD EPYC).", "def2-TZVPD single points in PySCF, in four functionals in SMD water, and in ωB97M-V also in C-PCM and a vacuum, 12 runs (3 to 24 atoms): 11 to 1,573 s each on 4 vCPUs (AMD EPYC, Intel Xeon).", "vibrations by B3LYP-D4 in C-PCM water, in PySCF, 5 runs (16 to 24 atoms): 230 to 896 s each on 16 vCPUs (AMD EPYC, Intel Xeon).", "a search for forms with more bound waters by a learned potential (OrbMol-v2, with a cheap continuum), with single points by B3LYP-D4 in C-PCM water in PySCF, 2 runs (22 to 27 atoms): 51 to 146 s each on 8 vCPUs (AMD EPYC).", "a search of outer waters by a learned potential (OrbMol-v2, with a cheap continuum), 6 runs (44 to 60 atoms): 580 to 1,225 s each on 32 vCPUs (AMD EPYC).", "relaxation with outer waters by B3LYP-D4 in C-PCM water, in PySCF, 9 runs (44 to 60 atoms): 288 to 1,587 s each on 16 vCPUs (AMD EPYC, Intel Xeon).", "a search of outer waters by a learned potential (OrbMol-v2, with a cheap continuum), with a closed-shell stand-in for the centre, 3 runs (55 to 60 atoms): 1,244 to 1,893 s each on 32 vCPUs (AMD EPYC).", "vibrations with outer waters by B3LYP-D4 in C-PCM water, in PySCF, 8 runs (44 to 57 atoms): 1,165 to 3,015 s each on 32 vCPUs (AMD EPYC, Intel Xeon).", "def2-TZVPD single points in PySCF, in three functionals in SMD water, 3 runs (55 to 60 atoms): 798 to 1,332 s each on 32 vCPUs (AMD EPYC).", "def2-TZVPD single points in PySCF, in three functionals in SMD water, 3 runs (44 atoms): 1,020 to 1,484 s each on 8 vCPUs (AMD EPYC, Intel Xeon).", "a search by a learned potential (OrbMol-v2, with a cheap continuum), with single points and forces by B3LYP-D4 in C-PCM water in PySCF (30 atoms): 583 s on 16 vCPUs (Intel Xeon)."]}